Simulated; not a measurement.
{"formula": "Sc3ZrCu2", "space_group": "P4/mmm", "property": "electron–phonon coupling and superconductivity", "method": {"name": "An attempt at harmonic phonons and their coupling to the electrons by linear response in r²SCAN, without spin–orbit coupling, and then at the isotropic Eliashberg equations, with an assumed μ* of 0.13, the conventional value (arXiv:cond-mat/9604124), which we take at the phonons' root mean square energy", "program": "dft", "known_error": "In our tests on 39 superconductors it gave 0.3 to 5.5 times the measured transition temperature, and typically 1.3 times, on 20 its λ was typically 1.5 times the value inferred from experiment, and a few metals that hardly superconduct, or don't, got transitions of up to 12 K."}, "notes": ["Spin fluctuations are left out, and if they are strong here they would lower the transition, or remove it."], "caution": "Some of these results are doubtful; see the notes after them.", "structure": {"cell": {"a": 3.226, "c": 11.093}, "sites": [["Sc", "1a", 0, 0, 0], ["Sc", "2g", 0, 0, 0.2938], ["Zr", "1d", 0.5, 0.5, 0.5], ["Cu", "2h", 0.5, 0.5, 0.1465]], "relaxed_in": "r²SCAN", "starting_structure": "a calculated one from the Alexandria database"}, "values": {"electron_phonon_coupling_lambda": null, "superconducting_temperature_K": null}, "ground_state": {"method": "r²SCAN", "program": "dft", "energy_above_hull_meV_per_atom": 31, "magnetic_order": "antiferromagnetic", "kind_of_order_is_decided_in_this_method": false}, "notes_on_the_results": {"notes": ["No value is given. The ground state has moments, which a run in PBEsol didn't keep, and this calculation is of the crystal without them.", "The run's numbers follow all the same. They may be far off.", "The DFT code relaxed the crystal again in r²SCAN, where its volume is 0.2% smaller. Linear response gave its harmonic phonons and their coupling to the electrons, on a mesh that stands for a supercell 11 Å wide. The electrons' smearing of 0.4 eV, with which the phonons were calculated, can hide a weak charge-density wave. For the sums over the Fermi surface, the phonons and their coupling were interpolated onto a much denser mesh.", "Coupling: λ = 0.64, with 0.86 states per eV per atom at r²SCAN's Fermi level. The phonons that couple have a logarithmic mean of 13.7 meV and a root mean square of 16.2 meV, so λ⟨ω²⟩ = 168 meV². That product goes inversely as the mass of the atoms that move, so it weighs light atoms most, and compares the strength of scattering only between crystals of like masses. The highest phonon is 30.0 meV.", "Phonons under 13.4 meV give half of λ. By wavevector, the 39% of the zone that couples most strongly gives half. The three lowest of the 18 branches give 23%. By the atoms that move, Sc gives 0.21, Zr gives 0.20 and Cu gives 0.23.", "Transition: the isotropic Eliashberg equations give 3.0 K with an assumed repulsion of μ* = 0.13 at the phonons' root mean square energy, 4.2 K with 0.10 and 2.0 K with 0.16. McMillan's formula gives 3.2 K, and Allen and Dynes's 3.3 K.", "The anisotropic equations, which let the gap vary over the Fermi surface as it can in a clean crystal, and follow the density of states away from the Fermi level, give 3.8 K. At a quarter of that temperature, the middle 90% of the states at the Fermi level have gaps of 0.32 to 0.80 meV, a spread of 95% of their mean.", "The coupling makes the electrons 1 + λ = 1.64 times as heavy, and with that their heat capacity over the temperature is γ = 19.89 mJ/(mol K²) per formula unit. The bands alone give a plasma energy of E = 3.9 eV and a Fermi speed of v = 0.36 × 10⁶ m/s, in the mean over directions. Without defects, the London penetration depth is then ħc√(1 + λ)/E = 65 nm. Mitrović's fit gives a superconducting gap of Δ = 0.457 meV for the isotropic transition, and so a coherence length of ħv/(πΔ(1 + λ)) = 100 nm.", "With an eighth of the points on the mesh for the Fermi surface, λ comes out within 1%, and the transition within 0.1 K. The full mesh's density of states is within 3% of the converged one. The phonons' own mesh wasn't refined. At q = (0, 0, 0.5), q = (0.5, 0, 0.5) and q = (0.5, 0.5, 0.5) in the reciprocal axes of the cell that is given, where a distortion would double the primitive cell, the phonons are merely interpolated, so an instability there could be missed.", "The remaining notes are on the crystal's structure and ground state.", "The magnetic order is undecided, since the lowest states are too close to rank with confidence. DFT often gives a metal weak moments that the real one lacks, so this one's may not be real."]}, "run_times": {"this_property": ["r²SCAN single point, 2 runs (6 atoms): 4 s (72 k-points) and 14 s (726 k-points) on 4 vCPUs.", "r²SCAN relaxation (6 atoms, 324 k-points, 4 steps): 12 s on 4 vCPUs (Intel Xeon 6975P-C).", "r²SCAN DFPT electron–phonon coupling with its ground state, Boltzmann resistivity and Eliashberg equations (6 atoms, 432 k-points, 16-point q-mesh, 8,192-point fine k- and q-mesh): 16 min on 60 vCPUs (AMD EPYC).", "Together these used 16 vCPU-hours."]}}